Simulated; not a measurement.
{"formula": "MgMn2O4", "space_group": "Imma", "property": "band gap", "method": {"name": "HSE06, without phonons or spin–orbit coupling", "program": "dft", "known_error": "In our tests on 44 magnetic insulators of 3d metals, HSE06 missed the measured gap, mostly an edge of absorption, by 0.7 eV on average, and was usually too wide."}, "notes": ["Whether the gap is direct is judged in the zone of the magnetic cell, which is twice as large as the crystal's primitive cell and folds its bands.", "The remaining notes are on the crystal's structure and ground state.", "r²SCAN+U can choose the wrong magnetic order, or give one to a crystal that really has none."], "structure": {"cell": {"a": 5.894, "b": 5.953, "c": 8.483}, "sites": [["Mg", "4a", 0, 0, 0], ["Mn", "4c", 0.25, 0.25, 0.25], ["Mn", "4e", 0, 0.25, 0.613], ["O", "8h", 0, 0.0331, 0.247], ["O", "8i", 0.2324, 0.25, 0.0286]], "relaxed_in": "r²SCAN+U (U = 1.7 eV on Mn)", "starting_structure": "a calculated one from the Alexandria database"}, "values": {"band_gap_eV": 1.56, "gap_type": "indirect", "least_direct_gap_eV": 1.94, "sizes_of_the_largest_moments_within_atomic_spheres_μB": {"Mn": 3.95}}, "ground_state": {"method": "r²SCAN+U", "program": "dft", "energy_above_hull_meV_per_atom": 28, "band_gap_eV": 0.72, "magnetic_order": "antiferromagnetic"}, "notes_on_the_results": {"notes": ["The remaining notes are on the crystal's structure and ground state.", "The crystal lies 28 meV per atom above another structure of this formula, a measured one (COD 1528844) in space group I4_1/amd."]}, "run_times": {"this_property": ["HSE06 single point with band energies (28 atoms, 24 k-points, bands at 5 k-points, spin-polarised): 52 s on 16 vCPUs (AMD EPYC)."]}}